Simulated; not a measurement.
{"formula": "GdAuZn2", "space_group": "Cmcm", "property": "Mössbauer parameters", "of": {"nucleus": "155Gd"}, "method": {"name": "r²SCAN", "program": "dft", "known_error": "In our tests its isomer shifts missed 17 measured ones by 0.02 mm/s on average, of a range of 0.7."}, "notes": ["The parameters are for atoms at rest. Velocities are for the γ ray of 86.5 keV. The coupling is eQVzz, for the ground level's tabulated quadrupole moment Q of +1270 mb (Stone, IAEA, INDC(NDS)-0833, 2021).", "The isomer shift is against a source in SmPd₃, from the density at the nucleus by a straight line that is fitted to the measured shifts of 17 sites. Thirteen of those sites are in closely related silicides, and none is in an oxide. In our tests on three metals, Vzz was 0.4 to 1.6 times the measured one.", "Spin–orbit coupling is left out, which can move the gradients at and beside Gd and Au. In our tests it moved some heavy elements' by next to nothing, and Bi's in Bi₂Se₃ by over half.", "The gradients are those of the magnetic state, whose order, uneven filling of the orbitals or slight distortion can give a site a gradient or an asymmetry that the structure's symmetry forbids.", "The remaining notes are on the crystal's structure and ground state.", "r²SCAN can choose the wrong magnetic order in a metal."], "structure": {"cell": {"a": 4.509, "b": 10.041, "c": 6.731}, "sites": [["Gd", "4c", 0, 0.0894, 0.25], ["Au", "4c", 0, 0.794, 0.25], ["Zn", "8f", 0, 0.378, 0.0602]], "relaxed_in": "r²SCAN", "starting_structure": "a calculated one from the Alexandria database"}, "values": {"sites": {"Gd": {"isomer_shift_mm_per_s": 0.42, "quadrupole_coupling_mm_per_s": 3.81, "Vzz_1e21_V_per_m2": 8.67, "asymmetry": 0.13, "Vzz_axis": "along c"}}}, "ground_state": {"method": "r²SCAN", "program": "dft", "energy_above_hull_meV_per_atom": 9, "magnetic_order": "ferromagnetic"}, "notes_on_the_results": {"notes": ["No hyperfine field is given, since in our tests at Eu and Gd its contact part was 3 to 8 times the whole measured field."]}, "run_times": {"this_property": ["r²SCAN single point with electric field gradients, 2 runs (8 atoms, spin-polarised): 94 s (1,350 k-points) and 12 min (2,592 k-points) on 16 vCPUs (Intel Xeon)."]}}